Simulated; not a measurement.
{"film": "amorphous In–Ga oxide (In:Ga = 3:1)", "defect": "one added H", "method": "Plane-wave PAW DFT in VASP 6.6.1, with the potentials In_d, Ga_d_GW, Zn, O and H, at 450 eV, in a periodic amorphous cell of about 72 metal atoms, made self-consistent at the one k-point (¼, ¼, ¼). Each run begins with a rough one in PBEsol, which in a charged cell gives a BRMIX warning, as it starts from neutral atoms. Every run is a single point at a structure that r²SCAN relaxed in our DFT code, in a cell that a learned potential had quenched. A defect's structure is a minimum from a search about one site. It needn't be the lowest there, nor its charge the stable one. The cell has one defect for about 100 O, and a uniform background cancels any charge. Its O are matched to the perfect film's by the least movement, which also names any vacant site, and a distance from the defect is from the nearest of that site and its H. r²SCAN and LAK are meta-GGAs, and HSE06 is a screened hybrid. A shift is a core electron's binding energy, as XPS sees it, less its element's mean in the perfect cell. An initial-state shift has no hole, and is that of the depth of r²SCAN's 1s level, for the metals too. A shift with the hole comes from the cost in total energy of taking an electron from one atom's O 1s, In 3d, Ga 2p or Zn 2p shell and out of the cell, while the valence electrons relax, without spin, and the atoms and the other core electrons are held. That cost less the 1s level's depth is set against its mean over eight O, or two atoms of that metal, drawn at random from the perfect cell, and the difference is added to the initial-state shift. A defect's cell is aligned with the perfect one on the levels of the half of the atoms that lie furthest from the defect. The atoms described are any hydroxyl's O, the nearest metal to any H on metal and, where electrons are trapped, the nearby metal or pair of metals whose spheres gain most s electrons in r²SCAN. Beside an H, those must also match the metals that hold the electrons in our DFT code. If that leaves no O or no metal, the most changed one is added, which is that within 4 Å whose 1s level the defect moves most, up or down. In, Ga and Zn count as bonded to O within 2.65, 2.35 and 2.5 Å, and to H within 2.45, 2.2 and 2.25, and H to O within 1.3.", "film's_making": "The film is modelled by 8 cubic, periodic and stoichiometric cells of 180 atoms, with no surface and no hydrogen of their own. A learned potential cooled each from a melt, at 10 K/ps from 1,900 to 700 K, at no pressure. r²SCAN relaxed the cells to zero pressure, though a cube keeps a shear stress of about 1 GPa, and aged them: it put a vacancy (neutral, and +2) or a proton at each O, or a hydride beside each metal atom, relaxed, undid that and relaxed again, and kept any form that was over 0.04 eV lower with no O–O or metal–metal bond. A wider search can still find lower ones. A sputtered or ALD film isn't made so, and its structure may differ.", "known_errors": "An initial-state shift can have the wrong sign beside a defect: in our first 450 or so defects, r²SCAN's hole added 0.4 to 1.0 eV at a hydroxyl, and took 0.3 to 1.0 eV from a metal with trapped electrons, 0.2 ± 0.1 from a hydride's metal and 0.1 ± 0.2 from an O beside a vacancy. Beside a charged defect that was alone, with no free carriers, the shifts would be roughly 0.2 eV higher for each positive charge and lower for each negative one, which can be 100% of them, and that isn't added. The few drawn atoms leave the zero of the shifts with a hole unsure by about 0.04 eV, or 8% of a shift of 0.5 eV. In five defects' cells, a cutoff of 600 eV or four k-points moved r²SCAN's shifts by at most 0.01 eV, or 2% of their mean size. Between gases, such shifts were within about 5% of those of PySCF with all electrons, though each metal had only two or three gases. No larger cell was tried, and no second code has repeated a film.", "lab_check": "Against hydroxyls' measured O 1s shifts in eight crystalline hydroxides and oxyhydroxides, r²SCAN's were 14% (0.16 eV) off on average, mostly too small, which passes our bar of 25%. LAK's and HSE06's were 12% off. In amorphous InGaZnO₄, ZnGa₂O₄ and ZnAl₂O₄, seven separations of O 1s from a metal's line, less the same in that metal's own oxide, were 92% (0.23 eV) off in r²SCAN, which misses that bar, though the sources themselves scatter by 0.1 to 0.3 eV. The shifts of metal–metal bonds in GaSe and InSe had the right sign and were 33% too small, but are too few for a test. No shift at a vacancy or a hydride was checked.", "series": "XPS shifts: added H atoms in amorphous In–Ga oxide (In:Ga = 3:1)", "cell": {"name": "cell 4, site 145", "atoms_with_no_defect": "In54 Ga18 O108", "side_Å": 13.26, "film's_density_g/cm³": 6.51}, "charge": "+1", "hydrogen_is": "a hydroxyl", "atoms_within_4_Å_of_the_defect_or_described_below,_by_their_numbers_in_this_cell,_xyz_in_Å": "H 180: 0.00 0.00 0.00; O 101: 0.41 -0.88 0.03; O 73: -0.88 1.86 -1.24; O 108: -0.82 -0.44 2.31; In 43: 0.73 -1.62 -1.89; In 38: -1.00 -2.19 1.07; Ga 57: 0.95 -0.04 2.64; In 51: -2.42 0.33 -1.40; O 149: -2.70 -1.07 0.14; O 145: -1.47 -1.36 -2.34; O 133: 1.21 1.76 2.39; In 44: 0.98 1.99 -2.31; O 134: 2.42 2.05 -0.74; O 96: 0.55 0.02 -3.21; O 110: 2.65 -0.45 1.86; O 167: 2.82 -1.03 -1.71; In 24: -1.92 3.13 0.35; In 21: 3.07 1.67 1.28; O 166: 1.97 -3.23 0.16; Ga 55: -2.24 0.48 3.08; In 10: 3.48 -1.66 0.24; O 124: -2.19 2.21 2.39; O 76: -1.57 -3.65 -0.46; O 157: -3.38 2.04 -0.65", "about_this_form": ["The film doesn't go back once this defect is undone, so its changes include a lasting rearrangement."], "atoms": [{"line": "O 1s of atom 101", "is": "a hydroxyl's O", "neighbours_(and_how_many_O_each_metal_has)": "In at 2.08 Å (5 O), In at 2.19 Å (6 O); H at 0.970 Å", "from_the_defect_Å": 0.97, "in_the_perfect_film": "In at 2.09 Å (5 O), In at 2.15 Å (6 O), Ga at 2.16 Å (5 O), In at 2.38 Å (6 O)", "moved_from_there_Å": 0.35, "initial-state_shift_in_r²SCAN_eV": 0.9, "of_which_the_change_from_the_perfect_film_eV": 0.85, "shift_with_the_hole_eV": {"r²SCAN": 1.62, "LAK": 1.76, "HSE06": 1.65}}, {"line": "In 3d of atom 38", "is": "the most changed metal within 4 Å", "neighbours": "O at 2.15, 2.17, 2.17, 2.19, 2.19 and 2.23 Å; nearest metal In at 3.19 Å", "from_the_defect_Å": 2.63, "in_the_perfect_film": "O at 2.12, 2.14, 2.15, 2.17, 2.20 and 2.25 Å; nearest metal Ga at 2.94 Å", "moved_from_there_Å": 0.19, "initial-state_shift_in_r²SCAN_eV": -0.16, "of_which_the_change_from_the_perfect_film_eV": 0.21, "shift_with_the_hole_eV": {"r²SCAN": -0.12, "LAK": -0.1, "HSE06": -0.12}}], "other_atoms_within_4_Å": {"columns": "the atom (and its neighbours), its distance from the defect in Å, its initial-state shift in r²SCAN, and the change in that from the perfect film, in eV", "rows": ["O 73 (In4) 2.40 0.20 -0.16", "O 108 (InGa2) 2.49 -0.15 0.31", "In 43 (5 O) 2.59 0.24 0.03", "Ga 57 (4 O, was 5 O) 2.81 -0.04 0.10", "In 51 (6 O) 2.82 0.09 -0.17", "O 149 (In4) 2.90 -0.11 0.11", "O 145 (In4) 3.08 -0.28 0.09", "O 133 (In2Ga) 3.21 -0.13 0.13", "In 44 (6 O) 3.21 -0.12 -0.02", "O 134 (In3Ga) 3.26 -0.11 -0.16", "O 96 (In4) 3.26 0.00 0.01", "O 110 (In3Ga) 3.27 0.40 0.39", "O 167 (In4) 3.46 0.10 -0.16", "In 24 (6 O, was 5 O) 3.69 0.07 0.02", "In 21 (6 O) 3.72 -0.01 -0.13", "O 166 (In3) 3.78 -0.10 -0.05", "Ga 55 (4 O) 3.83 -0.44 0.08", "In 10 (6 O) 3.86 0.10 0.13", "O 124 (In3Ga) 3.93 0.07 0.14", "O 76 (In4) 4.00 -0.02 0.07", "O 157 (In2Ga) 4.00 0.43 0.10"]}, "initial-state_shifts_in_r²SCAN_of_the_cell's_107_O_other_than_a_hydroxyl's": {"mean_change_from_the_perfect_film_of_the_13_within_4_Å_eV": 0.06, "greatest_eV": {"here": 0.96, "at_the_same_sites_in_the_perfect_film": 0.73}, "number_over_+0.8_eV": {"here": 1, "at_the_same_sites_in_the_perfect_film": 0}}, "rough_addition_to_the_shifts_beside_the_defect_if_it_were_alone,_with_no_background_or_free_carriers,_as_a_point_charge_in_the_film's_calculated_static_permittivity_eV": 0.17, "mean_seconds_for_one_hole_on_16_vCPUs,_with_the_last_two_starting_from_r²SCAN's_orbitals": {"the start in PBEsol": 330, "r²SCAN": 544, "LAK": 847, "HSE06": 3126}, "run_times": ["r²SCAN ground state, with core levels and field gradients, in VASP, 2 runs (180 to 181 atoms): 552 to 568 s each on 16 vCPUs (AMD EPYC, Intel Xeon).", "single points with a core hole in r²SCAN, then LAK, then HSE06, in VASP, 2 runs (181 atoms): 4,708 to 4,991 s each on 16 vCPUs (AMD EPYC, Intel Xeon).", "LAK ground state, with core levels and field gradients, in VASP (181 atoms): 940 s on 16 vCPUs (Intel Xeon).", "HSE06 ground state, with core levels and field gradients, in VASP (181 atoms): 3,085 s on 16 vCPUs (AMD EPYC)."]}